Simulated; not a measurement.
{"formula": "SrSb2Te4", "space_group": "Cmcm", "property": "electric field gradients and quadrupole couplings", "method": {"name": "r²SCAN+rVV10", "program": "dft", "known_error": "In our tests on 74 crystals, 83 quadrupole couplings of various elements lay typically 10% from the measured ones, and within 25% four times in five, though small ones can be far off."}, "notes": ["The gradients are for atoms at rest. Vzz is the tensor's principal value of largest size. A coupling is the size of eQVzz/h, for the isotope's tabulated quadrupole moment Q (Stone, IAEA, INDC(NDS)-0833, 2021). A site's number counts its element's sites in the structure's order.", "Spin–orbit coupling is left out, which can move the gradients at and beside Sb and Te. In our tests it moved some heavy elements' by next to nothing, and Bi's in Bi₂Se₃ by over half.", "The remaining notes are on the crystal's structure and ground state.", "Without spin–orbit coupling, a narrow gap in r²SCAN+rVV10 of a compound of Sb, Te, Hg or Tl can be too wide as well as too narrow.", "With spin–orbit coupling a gap in r²SCAN+rVV10 is usually too narrow, so it needn't be nearer the real one than the gap without."], "structure": {"cell": {"a": 4.39, "b": 14.33, "c": 15.15}, "sites": [["Sr", "4c", 0, 0.1103, 0.25], ["Sb", "8f", 0, 0.3655, 0.0685], ["Te", "4a", 0, 0, 0], ["Te", "4c", 0, 0.4453, 0.25], ["Te", "8f", 0, 0.2728, 0.615]], "relaxed_in": "r²SCAN+rVV10", "starting_structure": "a calculated one from the Alexandria database"}, "values": {"sites": {"Sr": {"Vzz_1e21_V_per_m2": 4.6, "asymmetry": 0.25, "isotope": "87Sr", "quadrupole_coupling_size_MHz": 33.9, "highest_NQR_line_MHz": 5.62}, "Sb": {"Vzz_1e21_V_per_m2": -4.26, "asymmetry": 0.08, "Vzz_axis": "towards a neighbouring Te", "isotope": "121Sb", "quadrupole_coupling_size_MHz": 55.9, "highest_NQR_line_MHz": 16.8}, "Te1": {"Vzz_1e21_V_per_m2": -44.1, "asymmetry": 0.01}, "Te2": {"Vzz_1e21_V_per_m2": 40.0, "asymmetry": 0.75}, "Te3": {"Vzz_1e21_V_per_m2": -13.2, "asymmetry": 0.3}}}, "ground_state": {"method": "r²SCAN+rVV10", "program": "dft", "energy_above_hull_meV_per_atom": 84, "magnetic_order": "none"}, "notes_on_the_results": {"notes": ["Among the atoms of Sb, Vzz lies along 2 different directions.", "By Löwdin's projections, Sb's p orbital along the axis of Vzz holds 0.90 electrons, and the two across it 0.88 each on average. These counts move charge from anions to cations, so they compare only between sites with like neighbours, and to about 0.03 electron. In our tests an imbalance of under 0.2 electron followed the gradient poorly."]}, "run_times": {"this_property": ["r²SCAN+rVV10 single point with electric field gradients (14 atoms, 80 k-points): 42 s on 4 vCPUs (AMD EPYC).", "r²SCAN+rVV10 single point (14 atoms, 80 k-points): 52 s on 4 vCPUs (AMD EPYC).", "Together these used 6.3 vCPU-minutes."]}}